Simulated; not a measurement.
{"formula": "Sr5(BO3)3Cl", "space_group": "C222_1", "property": "Raman spectrum", "method": {"name": "harmonic modes at Γ, from force constants, Born charges and Raman tensors by perturbation theory in r²SCAN, with Placzek's formula for a powder's areas at 532 nm and 300 K, off resonance", "program": "The DFT code, with our own scripts for the modes, their symmetries and their areas", "known_error": "In our tests on 40 insulators, half of 110 measured Raman lines were met within 1.4%, and nine in ten within 7%; the line of largest area was the one that is measured strongest in 8 of 10 crystals (whose spectra we took from memory), and no efficiency was set against a measured one."}, "notes": ["Strongest means of largest area. Widths aren't calculated, and a narrow line may stand taller.", "Only a few kinds of bond are examined in naming a mode's motion, so it may also stretch others.", "Stability away from Γ wasn't calculated.", "The remaining notes are on the crystal's structure and ground state.", "The gap in r²SCAN is typically 20 to 30% too narrow, by our tests."], "structure": {"cell": {"a": 10.015, "b": 14.205, "c": 7.429}, "sites": [["Sr", "4a", 0.2391, 0, 0], ["Sr", "4b", 0, 0.3655, 0.25], ["Sr", "4b", 0, 0.6378, 0.25], ["Sr", "8c", 0.1333, 0.1284, 0.5633], ["B", "4a", 0.6298, 0, 0], ["B", "8c", 0.1971, 0.212, 0.971], ["O", "4a", 0.4909, 0, 0], ["O", "8c", 0.1178, 0.1471, 0.8852], ["O", "8c", 0.1459, 0.2994, 0.0135], ["O", "8c", 0.1703, 0.3097, 0.5105], ["O", "8c", 0.1957, 0.4997, 0.1624], ["Cl", "4b", 0, 0.0528, 0.25]], "relaxed_in": "r²SCAN", "starting_structure": "a measured one from the Crystallography Open Database"}, "values": {"lines_allowed_by_symmetry": 105, "strongest_line_cm-1": 920, "strongest_line_percent_of_area": 18, "strongest_line_efficiency_1e-9_per_cm_per_sr": 15, "total_efficiency_1e-9_per_cm_per_sr": 81, "lines": [{"frequency_cm-1": 66, "symmetry": "B2", "area_percent_of_strongest": "<1", "kinetic_energy_and_motion": "Sr 52%, O 44%"}, {"frequency_cm-1": 73, "symmetry": "B3", "area_percent_of_strongest": 5, "kinetic_energy_and_motion": "Sr 74%, O 16%"}, {"frequency_cm-1": 76, "symmetry": "B1", "area_percent_of_strongest": 1, "kinetic_energy_and_motion": "Sr 73%, O 24%"}, {"frequency_cm-1": 78, "symmetry": "B1", "area_percent_of_strongest": 4, "kinetic_energy_and_motion": "Sr 71%, O 20%"}, {"frequency_cm-1": 83, "symmetry": "B3", "area_percent_of_strongest": 32, "kinetic_energy_and_motion": "Sr 67%, O 29%"}, {"frequency_cm-1": 89, "symmetry": "B2", "area_percent_of_strongest": "<1", "kinetic_energy_and_motion": "Sr 81%"}, {"frequency_cm-1": 91, "symmetry": "B1", "area_percent_of_strongest": 3, "kinetic_energy_and_motion": "Sr 81%"}, {"frequency_cm-1": 97, "symmetry": "A", "area_percent_of_strongest": 3, "kinetic_energy_and_motion": "Sr 94%"}, {"frequency_cm-1": 99, "symmetry": "B1", "area_percent_of_strongest": "<1", "kinetic_energy_and_motion": "Sr 90%"}, {"frequency_cm-1": 103, "symmetry": "A", "area_percent_of_strongest": 11, "kinetic_energy_and_motion": "Sr 78%"}, {"frequency_cm-1": 104, "symmetry": "B1", "area_percent_of_strongest": "<1", "kinetic_energy_and_motion": "Sr 94%"}, {"frequency_cm-1": 105, "symmetry": "B3", "area_percent_of_strongest": "<1", "kinetic_energy_and_motion": "Sr 91%"}, {"frequency_cm-1": 109, "symmetry": "B2", "area_percent_of_strongest": 3, "kinetic_energy_and_motion": "Sr 71%, Cl 16%"}, {"frequency_cm-1": 113, "symmetry": "B3", "area_percent_of_strongest": "<1", "kinetic_energy_and_motion": "Sr 79%, O 16%"}, {"frequency_cm-1": 117, "symmetry": "A", "area_percent_of_strongest": 1, "kinetic_energy_and_motion": "Sr 62%, Cl 30%"}, {"frequency_cm-1": 124, "symmetry": "B2", "area_percent_of_strongest": "<1", "kinetic_energy_and_motion": "Sr 78%, O 20%"}, {"frequency_cm-1": 128, "symmetry": "A", "area_percent_of_strongest": 4, "kinetic_energy_and_motion": "Sr 81%"}, {"frequency_cm-1": 131, "symmetry": "B3", "area_percent_of_strongest": "<1", "kinetic_energy_and_motion": "Sr 44%, Cl 36%, O 18%"}, {"frequency_cm-1": 133, "symmetry": "B2", "area_percent_of_strongest": 12, "kinetic_energy_and_motion": "Sr 64%, O 21%, Cl 16%"}, {"frequency_cm-1": 135, "symmetry": "B1", "area_percent_of_strongest": 3, "kinetic_energy_and_motion": "Sr 60%, O 20%, Cl 18%"}, {"frequency_cm-1": 140, "symmetry": "A", "area_percent_of_strongest": 14, "kinetic_energy_and_motion": "Sr 56%, Cl 36%"}, {"frequency_cm-1": 146, "symmetry": "B1", "area_percent_of_strongest": "<1", "kinetic_energy_and_motion": "Sr 41%, Cl 41%, O 17%"}, {"frequency_cm-1": 148, "symmetry": "B3", "area_percent_of_strongest": 2, "kinetic_energy_and_motion": "Sr 76%, Cl 16%"}, {"frequency_cm-1": 150, "symmetry": "B2", "area_percent_of_strongest": "<1", "kinetic_energy_and_motion": "Sr 67%, O 22%"}, {"frequency_cm-1": 155, "symmetry": "B2", "area_percent_of_strongest": 7, "kinetic_energy_and_motion": "Sr 52%, Cl 35%"}, {"frequency_cm-1": 157, "symmetry": "A", "area_percent_of_strongest": 2, "kinetic_energy_and_motion": "O 40%, Sr 34%, Cl 19%"}, {"frequency_cm-1": 160, "symmetry": "B3", "area_percent_of_strongest": "<1", "kinetic_energy_and_motion": "Sr 65%, O 18%, Cl 16%"}, {"frequency_cm-1": 161, "symmetry": "B1", "area_percent_of_strongest": 2, "kinetic_energy_and_motion": "Sr 65%, O 20%"}, {"frequency_cm-1": 168, "symmetry": "B3", "area_percent_of_strongest": 7, "kinetic_energy_and_motion": "O 61%, Sr 27%"}, {"frequency_cm-1": 172, "symmetry": "B1", "area_percent_of_strongest": 3, "kinetic_energy_and_motion": "O 50%, Sr 39%"}, {"frequency_cm-1": 173, "symmetry": "B2", "area_percent_of_strongest": 44, "kinetic_energy_and_motion": "O 84%; turns BO₃ groups"}, {"frequency_cm-1": 176, "symmetry": "B1", "area_percent_of_strongest": 1, "kinetic_energy_and_motion": "O 52%, Sr 22%, Cl 19%"}, {"frequency_cm-1": 176, "symmetry": "A", "area_percent_of_strongest": 16, "kinetic_energy_and_motion": "O 71%, Sr 21%"}, {"frequency_cm-1": 177, "symmetry": "B2", "area_percent_of_strongest": 14, "kinetic_energy_and_motion": "Sr 77%, O 21%"}, {"frequency_cm-1": 179, "symmetry": "B3", "area_percent_of_strongest": 2, "kinetic_energy_and_motion": "O 53%, Sr 33%"}, {"frequency_cm-1": 182, "symmetry": "B1", "area_percent_of_strongest": "<1", "kinetic_energy_and_motion": "Sr 61%, O 23%"}, {"frequency_cm-1": 183, "symmetry": "A", "area_percent_of_strongest": 5, "kinetic_energy_and_motion": "Sr 89%"}, {"frequency_cm-1": 193, "symmetry": "B1", "area_percent_of_strongest": 3, "kinetic_energy_and_motion": "O 75%, Sr 17%"}, {"frequency_cm-1": 194, "symmetry": "B3", "area_percent_of_strongest": 18, "kinetic_energy_and_motion": "O 55%, Sr 42%"}, {"frequency_cm-1": 196, "symmetry": "B2", "area_percent_of_strongest": 2, "kinetic_energy_and_motion": "O 67%, Sr 22%; shifts BO₃ groups"}, {"frequency_cm-1": 201, "symmetry": "A", "area_percent_of_strongest": 13, "kinetic_energy_and_motion": "O 64%, Sr 34%"}, {"frequency_cm-1": 202, "symmetry": "B1", "area_percent_of_strongest": 15, "kinetic_energy_and_motion": "O 70%, Sr 16%"}, {"frequency_cm-1": 206, "symmetry": "B3", "area_percent_of_strongest": "<1", "kinetic_energy_and_motion": "O 67%, Sr 22%"}, {"frequency_cm-1": 211, "symmetry": "A", "area_percent_of_strongest": 13, "kinetic_energy_and_motion": "O 86%; turns BO₃ groups"}, {"frequency_cm-1": 217, "symmetry": "B3", "area_percent_of_strongest": "<1", "kinetic_energy_and_motion": "Sr 36%, O 34%, Cl 26%"}, {"frequency_cm-1": 219, "symmetry": "B1", "area_percent_of_strongest": "<1", "kinetic_energy_and_motion": "O 52%, Sr 26%, Cl 15%"}, {"frequency_cm-1": 219, "symmetry": "B2", "area_percent_of_strongest": "<1", "kinetic_energy_and_motion": "O 83%; turns BO₃ groups"}, {"frequency_cm-1": 227, "symmetry": "A", "area_percent_of_strongest": 8, "kinetic_energy_and_motion": "O 78%, B 15%; shifts BO₃ groups"}, {"frequency_cm-1": 228, "symmetry": "B1", "area_percent_of_strongest": 3, "kinetic_energy_and_motion": "O 81%; turns BO₃ groups"}, {"frequency_cm-1": 231, "symmetry": "B2", "area_percent_of_strongest": 6, "kinetic_energy_and_motion": "O 80%"}, {"frequency_cm-1": 232, "symmetry": "B3", "area_percent_of_strongest": 6, "kinetic_energy_and_motion": "O 70%, Sr 19%"}, {"frequency_cm-1": 237, "symmetry": "B2", "area_percent_of_strongest": 7, "kinetic_energy_and_motion": "O 79%; shifts BO₃ groups"}, {"frequency_cm-1": 239, "symmetry": "B1", "area_percent_of_strongest": 3, "kinetic_energy_and_motion": "O 42%, Sr 26%, Cl 25%"}, {"frequency_cm-1": 245, "symmetry": "B1", "area_percent_of_strongest": 2, "kinetic_energy_and_motion": "O 77%; turns BO₃ groups"}, {"frequency_cm-1": 247, "symmetry": "B3", "area_percent_of_strongest": 4, "kinetic_energy_and_motion": "Cl 41%, O 31%, Sr 23%"}, {"frequency_cm-1": 248, "symmetry": "A", "area_percent_of_strongest": 13, "kinetic_energy_and_motion": "O 86%; shifts BO₃ groups"}, {"frequency_cm-1": 255, "symmetry": "B1", "area_percent_of_strongest": "<1", "kinetic_energy_and_motion": "O 77%"}, {"frequency_cm-1": 256, "symmetry": "B3", "area_percent_of_strongest": 1, "kinetic_energy_and_motion": "O 79%"}, {"frequency_cm-1": 260, "symmetry": "B2", "area_percent_of_strongest": 4, "kinetic_energy_and_motion": "O 77%, B 20%; shifts BO₃ groups"}, {"frequency_cm-1": 260, "symmetry": "A", "area_percent_of_strongest": 5, "kinetic_energy_and_motion": "O 67%, Sr 23%; shifts BO₃ groups"}, {"frequency_cm-1": 262, "symmetry": "B2", "area_percent_of_strongest": 6, "kinetic_energy_and_motion": "O 76%; shifts BO₃ groups"}, {"frequency_cm-1": 264, "symmetry": "B3", "area_percent_of_strongest": 1, "kinetic_energy_and_motion": "O 65%, Sr 21%"}, {"frequency_cm-1": 288, "symmetry": "B1", "area_percent_of_strongest": 1, "kinetic_energy_and_motion": "O 84%"}, {"frequency_cm-1": 294, "symmetry": "A", "area_percent_of_strongest": 20, "kinetic_energy_and_motion": "O 90%; turns BO₃ groups"}, {"frequency_cm-1": 301, "symmetry": "B2", "area_percent_of_strongest": 1, "kinetic_energy_and_motion": "O 83%; shifts BO₃ groups"}, {"frequency_cm-1": 303, "symmetry": "A", "area_percent_of_strongest": 28, "kinetic_energy_and_motion": "O 92%; turns BO₃ groups"}, {"frequency_cm-1": 309, "symmetry": "B1", "area_percent_of_strongest": 2, "kinetic_energy_and_motion": "O 81%; turns BO₃ groups"}, {"frequency_cm-1": 327, "symmetry": "B2", "area_percent_of_strongest": 2, "kinetic_energy_and_motion": "O 84%"}, {"frequency_cm-1": 331, "symmetry": "B3", "area_percent_of_strongest": 3, "kinetic_energy_and_motion": "O 80%; turns BO₃ groups"}, {"frequency_cm-1": 581, "symmetry": "A", "area_percent_of_strongest": 6, "kinetic_energy_and_motion": "O 91%; bends BO₃ groups"}, {"frequency_cm-1": 581, "symmetry": "B1", "area_percent_of_strongest": "<1", "kinetic_energy_and_motion": "O 90%; bends BO₃ groups"}, {"frequency_cm-1": 584, "symmetry": "B1", "area_percent_of_strongest": 5, "kinetic_energy_and_motion": "O 90%; bends BO₃ groups"}, {"frequency_cm-1": 586, "symmetry": "B2", "area_percent_of_strongest": "<1", "kinetic_energy_and_motion": "O 91%; bends BO₃ groups"}, {"frequency_cm-1": 589, "symmetry": "B3", "area_percent_of_strongest": "<1", "kinetic_energy_and_motion": "O 90%; bends BO₃ groups"}, {"frequency_cm-1": 595, "symmetry": "B3", "area_percent_of_strongest": "<1", "kinetic_energy_and_motion": "O 90%; bends BO₃ groups"}, {"frequency_cm-1": 597, "symmetry": "B1", "area_percent_of_strongest": 5, "kinetic_energy_and_motion": "O 92%; bends BO₃ groups"}, {"frequency_cm-1": 598, "symmetry": "B2", "area_percent_of_strongest": "<1", "kinetic_energy_and_motion": "O 93%; bends BO₃ groups"}, {"frequency_cm-1": 600, "symmetry": "B3", "area_percent_of_strongest": "<1", "kinetic_energy_and_motion": "O 92%; bends BO₃ groups"}, {"frequency_cm-1": 601, "symmetry": "A", "area_percent_of_strongest": 3, "kinetic_energy_and_motion": "O 91%; bends BO₃ groups"}, {"frequency_cm-1": 603, "symmetry": "B2", "area_percent_of_strongest": 1, "kinetic_energy_and_motion": "O 93%; bends BO₃ groups"}, {"frequency_cm-1": 608, "symmetry": "A", "area_percent_of_strongest": 1, "kinetic_energy_and_motion": "O 90%; bends BO₃ groups"}, {"frequency_cm-1": 749, "symmetry": "B1", "area_percent_of_strongest": 1, "kinetic_energy_and_motion": "B 79%, O 21%; bends BO₃ groups"}, {"frequency_cm-1": 749, "symmetry": "A", "area_percent_of_strongest": "<1", "kinetic_energy_and_motion": "B 79%, O 21%; bends BO₃ groups"}, {"frequency_cm-1": 759, "symmetry": "B3", "area_percent_of_strongest": "<1", "kinetic_energy_and_motion": "B 78%, O 22%; bends BO₃ groups"}, {"frequency_cm-1": 761, "symmetry": "B2", "area_percent_of_strongest": "<1", "kinetic_energy_and_motion": "B 77%, O 22%; bends BO₃ groups"}, {"frequency_cm-1": 768, "symmetry": "B1", "area_percent_of_strongest": "<1", "kinetic_energy_and_motion": "B 82%, O 17%; bends BO₃ groups"}, {"frequency_cm-1": 770, "symmetry": "B2", "area_percent_of_strongest": "<1", "kinetic_energy_and_motion": "B 82%, O 18%; bends BO₃ groups"}, {"frequency_cm-1": 916, "symmetry": "B3", "area_percent_of_strongest": "<1", "kinetic_energy_and_motion": "O 99%; stretches B–O symmetrically"}, {"frequency_cm-1": 919, "symmetry": "B1", "area_percent_of_strongest": "<1", "kinetic_energy_and_motion": "O 99%; stretches B–O symmetrically"}, {"frequency_cm-1": 920, "symmetry": "A", "area_percent_of_strongest": 100, "kinetic_energy_and_motion": "O 99%; stretches B–O symmetrically"}, {"frequency_cm-1": 920, "symmetry": "B2", "area_percent_of_strongest": "<1", "kinetic_energy_and_motion": "O 99%; stretches B–O symmetrically"}, {"frequency_cm-1": 923, "symmetry": "B3", "area_percent_of_strongest": "<1", "kinetic_energy_and_motion": "O 100%; stretches B–O symmetrically"}, {"frequency_cm-1": 928, "symmetry": "A", "area_percent_of_strongest": 17, "kinetic_energy_and_motion": "O 99%; stretches B–O symmetrically"}, {"frequency_cm-1": 1194, "symmetry": "A", "area_percent_of_strongest": "<1", "kinetic_energy_and_motion": "B 73%, O 27%; stretches B–O antisymmetrically"}, {"frequency_cm-1": 1200, "symmetry": "B3", "area_percent_of_strongest": "<1", "kinetic_energy_and_motion": "B 74%, O 26%; stretches B–O antisymmetrically"}, {"frequency_cm-1": 1209, "symmetry": "B1", "area_percent_of_strongest": "<1", "kinetic_energy_and_motion": "B 73%, O 27%; stretches B–O antisymmetrically"}, {"frequency_cm-1": 1222, "symmetry": "A", "area_percent_of_strongest": 2, "kinetic_energy_and_motion": "B 74%, O 26%; stretches B–O antisymmetrically"}, {"frequency_cm-1": 1250, "symmetry": "B3", "area_percent_of_strongest": "<1", "kinetic_energy_and_motion": "B 73%, O 27%; stretches B–O antisymmetrically"}, {"frequency_cm-1": 1258, "symmetry": "B2", "area_percent_of_strongest": "<1", "kinetic_energy_and_motion": "B 72%, O 28%; stretches B–O antisymmetrically"}, {"frequency_cm-1": 1262, "symmetry": "B1", "area_percent_of_strongest": "<1", "kinetic_energy_and_motion": "B 75%, O 25%; stretches B–O antisymmetrically"}, {"frequency_cm-1": 1280, "symmetry": "B3", "area_percent_of_strongest": "<1", "kinetic_energy_and_motion": "B 75%, O 25%; stretches B–O antisymmetrically"}, {"frequency_cm-1": 1280, "symmetry": "B1", "area_percent_of_strongest": "<1", "kinetic_energy_and_motion": "B 74%, O 25%; stretches B–O antisymmetrically"}, {"frequency_cm-1": 1282, "symmetry": "B2", "area_percent_of_strongest": "<1", "kinetic_energy_and_motion": "B 74%, O 26%; stretches B–O antisymmetrically"}, {"frequency_cm-1": 1295, "symmetry": "A", "area_percent_of_strongest": 4, "kinetic_energy_and_motion": "B 74%, O 26%; stretches B–O antisymmetrically"}, {"frequency_cm-1": 1305, "symmetry": "B2", "area_percent_of_strongest": "<1", "kinetic_energy_and_motion": "B 74%, O 26%; stretches B–O antisymmetrically"}], "optical_modes_by_where_symmetry_allows_them": {"Raman": "24A", "Raman and infrared": "29B1 + 26B2 + 26B3"}, "mean_electronic_permittivity": 2.93}, "ground_state": {"method": "r²SCAN", "program": "dft", "energy_above_hull_meV_per_atom": 0, "magnetic_order": "none"}, "notes_on_the_results": {"notes": ["In the vibration at 920 cm⁻¹, with the largest move of an atom taken as 0.1 Å, the first-order changes of length include +0.04 to +0.12 Å for B–O (1.37 to 1.40 Å long, and changing most at 1.40) and −0.08 to +0.01 Å for Sr–O (2.41 to 2.85 Å long, and changing most at 2.58).", "For the three strongest lines, the sites with at least 15% of the kinetic energy are: O4 (33%), O3 (29%) and O2 (27%) in the A line at 920 cm⁻¹; O4 (55%) and O3 (27%) in the B2 line at 173 cm⁻¹; Sr3 (35%), Sr2 (25%) and O3 (16%) in the B3 line at 83 cm⁻¹. An element's sites are numbered in the structure's order.", "Polar modes are given at their transverse frequencies, with only the Raman area that is scattered within about 15 cm⁻¹ of those. Their longitudinal and oblique waves scatter at other frequencies, up to 1357 cm⁻¹, and are left out of the lines, the total and the shares."]}, "run_times": {"this_property": ["r²SCAN DFPT Γ-point phonons, permittivity and Born charges with their ground state (36 atoms, 3×3×3 k-mesh, further k-points of its own for the field's response): 7.0 min on 16 vCPUs (Intel Xeon).", "r²SCAN DFPT Raman tensors and χ⁽²⁾ with their ground state (36 atoms, 12 k-points, 3×3×3 k-mesh for the density and further k-points of its own for the field's response): 2.5 min on 16 vCPUs (AMD EPYC).", "Together these used 2.5 vCPU-hours."]}}